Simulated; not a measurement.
{"material": "amorphous Si₈₇Ca₁₃ oxynitride with 66% N", "nominal_atomic_percent": {"Ca": 5.4, "N": 38.57, "O": 19.87, "Si": 36.16}, "how_its_cells_were_made": "The learned potential PET-MAD-S 1.6 cooled 6 melts of about 100 atoms (starting temperature 3200 to 4100 K) at 70 to 90 K/ps, with its pressure corrected to DFT's, to 45% of their starting temperature, and then to 300 K in a few ps. VASP, in r²SCAN+rVV10 without spin, then relaxed each glass's atoms and volume at 0 K. Springs kept the hot anions from pairing. So fast a quench leaves more disorder than a real glass has, and the composition may really crystallise or unmix.", "cell": "Number 4 of 6. One cell's values scatter about the glass's.", "atoms_in_the_cell": {"Ca": 6, "N": 40, "O": 20, "Si": 37}, "structure": {"method": "A learned potential's quench, last relaxed in r²SCAN+rVV10 by our DFT code.", "cubic_cell_side_angstrom": 10.836, "positions_angstrom": {"Ca": [[10.11, 2.54, 3.07], [4.52, 0.18, 3.56], [8.12, 9.81, 5.79], [7.44, 4.89, 1.06], [1.98, 2.04, 0.83], [2.96, 2.66, 7.95]], "N": [[0.93, 2.57, 9.44], [5.2, 10.74, 10.26], [1.36, 10.48, 0.7], [5.06, 4.89, 0.68], [7.81, 7.35, 1.69], [3.86, 7.98, 5.31], [4.35, 6.61, 2.75], [2.87, 9.02, 2.94], [10.4, 0.14, 9.59], [0.7, 7.22, 7.4], [10.44, 5.94, 3.02], [3.14, 8.84, 7.79], [9.08, 0.2, 1.66], [6.33, 0.48, 5.31], [8.72, 5.19, 7.19], [2.13, 10.3, 5.61], [6.04, 1.19, 1.88], [0.51, 4.04, 0.88], [1.4, 4.28, 7.04], [5.17, 6.9, 8.0], [6.44, 8.77, 9.65], [7.96, 5.68, 4.87], [1.81, 0.13, 8.58], [2.52, 6.27, 8.74], [9.05, 3.6, 9.66], [3.67, 8.5, 0.55], [7.86, 0.73, 10.16], [10.73, 5.3, 9.18], [7.03, 3.45, 5.5], [10.36, 0.18, 4.2], [8.36, 2.74, 1.22], [4.1, 0.71, 7.17], [9.89, 6.52, 0.65], [1.68, 6.76, 1.93], [1.14, 7.87, 4.76], [7.93, 6.45, 9.56], [0.45, 1.51, 6.73], [10.05, 3.48, 5.2], [10.27, 8.49, 2.7], [4.44, 4.19, 8.85]], "O": [[10.58, 9.65, 6.49], [7.78, 1.84, 3.63], [8.04, 9.53, 3.45], [5.6, 9.26, 6.74], [7.57, 7.68, 7.19], [2.68, 1.62, 3.01], [6.22, 8.01, 3.98], [3.76, 0.22, 1.41], [6.8, 0.22, 7.87], [5.98, 9.2, 1.59], [8.99, 9.02, 10.59], [4.17, 2.35, 0.02], [4.81, 2.42, 4.4], [2.05, 2.98, 5.0], [6.52, 3.1, 10.08], [9.46, 7.61, 5.63], [5.27, 5.78, 5.17], [6.14, 4.62, 3.07], [3.47, 4.11, 2.95], [1.15, 8.54, 9.68]], "Si": [[10.81, 3.79, 10.08], [8.37, 6.57, 6.25], [0.47, 1.23, 8.51], [1.05, 10.14, 9.93], [6.75, 7.41, 8.63], [1.92, 7.85, 8.45], [7.68, 1.41, 2.02], [9.05, 5.13, 8.86], [0.64, 7.35, 3.24], [4.44, 8.16, 6.96], [5.57, 0.11, 6.75], [0.38, 5.63, 1.41], [3.23, 2.8, 3.9], [9.64, 10.07, 3.0], [4.96, 1.03, 0.67], [9.2, 10.66, 10.77], [2.82, 10.48, 7.3], [8.0, 2.48, 10.43], [2.72, 9.83, 1.35], [6.49, 2.03, 4.71], [4.08, 5.74, 8.61], [6.66, 10.58, 9.41], [0.68, 3.18, 6.0], [5.23, 9.14, 0.09], [1.04, 5.58, 7.96], [9.41, 7.08, 2.23], [8.65, 4.18, 5.72], [2.5, 8.88, 4.67], [7.0, 8.53, 2.64], [8.66, 7.45, 10.82], [5.02, 3.71, 10.34], [0.1, 8.07, 6.11], [4.68, 4.98, 2.28], [3.2, 7.53, 1.93], [0.45, 0.1, 5.62], [4.88, 7.11, 4.28], [6.51, 4.86, 4.66]]}}, "density": {"method": "The volume that VASP's r²SCAN+rVV10 gave after the learned potential's quench.", "known_error": "It was 4% from the measured density (root mean square) in 45 oxide glasses and dense films.", "g_per_cm3": 2.82}, "thermal_conductivity": {"method": "Calculated by the harmonic theory of Allen and Feldman, in r²SCAN+rVV10 without spin, by our plane-wave PAW DFT code. That relaxed the cell's atoms again at its volume, to 0.003 eV/Å, and found its force constants by perturbation theory, at 500 eV and Γ. They were interpolated to 4×4×4 wavevectors, with the long-ranged forces of the Born charges. A mode's diffusivity sums its couplings to the others by the heat flux, and we gave that sum's delta function a Gaussian's standard deviation of 1.6 meV, which is four spacings of the lower half of the modes. The modes have Bose–Einstein statistics, and the structure is frozen at every temperature. Anharmonicity, the long free paths of sound waves, any electrons' heat and a film's interfaces are left out.", "known_error": "It usually reads low, and it failed its check on films. For about 55 bulk oxide glasses at room temperature, it gave a median 0.8 of the measured value, and 0.65 to 1.1 for eight in ten. About a quarter of those were measured as diffusivities, which we multiplied by our own heat capacities. For 19 oxide and nitride films the median was 0.8 too, but that range was 0.5 to 1.6, and it predicted the changes between one laboratory's films no better than assuming none. In–Zn and In–Ga–Zn oxides read 0.45 to 0.75, and no oxide of Hf or Zr could be checked. Other temperatures are nearly unchecked, and the cold values can be much lower still, as Si₃N₄'s was at 100 K.", "at_300_k_w_per_m_k": 1.11, "along_x_y_and_z_at_300_k_w_per_m_k": [1.13, 1.13, 1.08], "by_temperature_w_per_m_k": {"100 K": 0.45, "150 K": 0.695, "200 K": 0.877, "250 K": 1.01, "300 K": 1.11, "400 K": 1.25, "500 K": 1.33, "600 K": 1.39}}, "dielectric_response": {"method": "Perturbation theory in r²SCAN+rVV10 by our DFT code, on a shifted 2×2×2 mesh, with the ions' part from the harmonic modes at Γ. One soft mode can dominate that part in a cell.", "known_error": "These weren't themselves checked against measurements. In 356 oxide cells both constants were a median 2% above those of a method in VASP, whose static constant erred by about 25% against measured oxides. That one was 1.6 to 1.8 times too high for five of nine films with much La or Zr, and only 0.4 to 0.6 of the four highest measured constants, those of Nb₂O₅, SrTa₂O₆, LaLuO₃ and a bismuth borate.", "electronic_dielectric_constant": 3.45, "static_dielectric_constant": 8.12, "mean_born_charges_e": {"Ca": 2.42, "N": -2.29, "O": -1.98, "Si": 3.16}}, "run_times": ["r²SCAN+rVV10 relaxation, perturbation theory with a field and Allen–Feldman sums in our DFT code (103 atoms): 360 s on 16 vCPUs (AMD EPYC)."]}